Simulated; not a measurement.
{"formula": "HgPtTeO6", "space_group": "P-31c", "property": "relaxed structure and formation energy", "method": {"name": "r²SCAN", "program": "dft", "known_error": "On oxides and halides in our tests, it missed measured formation enthalpies by 0.07 eV per atom and volumes by 1% on average. Its competing phases and elements may have used any of our builds. Put on one zero, their energies agreed within 0.13 meV per atom in nine of ten, but about one magnetic run in fifty ended in another state."}, "notes": ["A learned potential took the relaxation's first steps, and DFT finished it. No distortion of lower symmetry was looked for, except any that an order of spins or orbitals brings, so the crystal may be unstable against one.", "The values with spin–orbit coupling rest on a further run, with no atom moved. All the others leave it out.", "The hull is built from a list of measured and predicted phases of these elements, in the same method. Most of those were relaxed by a learned potential and then loosely by DFT, which in a few left the potential's cell as it was.", "In our tests the cohesive energies of 22 transition metals missed by 0.4 eV per atom on average, and a compound carries its elements' errors in proportion.", "Our list of phases has no other structure of this formula, so none was compared.", "In our tests on compounds of Rh, Ir, Pd, Pt or Au with oxygen or a halogen, the gap in r²SCAN was typically 30 to 50% narrower than HSE06's, which may itself be too wide."], "values": {"formation_energy_eV_per_atom": -0.789, "energy_above_hull_meV_per_atom": 0, "cohesive_energy_eV_per_atom": 3.62, "band_gap_eV": 1.1, "gap_is_direct": false, "least_direct_gap_eV": 1.25, "density_g_per_cm3": 8.78, "volume_Å3_per_atom": 13.01, "magnetic_order": "none", "formation_energy_with_spin_orbit_eV_per_atom": -0.786, "band_gap_with_spin_orbit_eV": 1.04, "least_direct_gap_with_spin_orbit_eV": 1.15, "dimensions_of_bonding": 3, "is_polar": false, "nearest_neighbours_Å": {"Te–O": 1.95, "Pt–O": 2.01, "Hg–O": 2.37}, "neighbours": {"Hg": "6 O at 2.37 Å [HgO₆ octahedron]", "Pt": "6 O at 2.01 Å [PtO₆ octahedron, angles 79 to 94°]", "Te": "6 O at 1.95 Å [TeO₆ octahedron, angles 82 to 93°]", "O": "1 Te at 1.95 Å, 1 Pt at 2.01 Å (Te–O–Pt 99°) and 1 Hg at 2.37 Å"}, "shortest_distances_of_other_pairs_Å": {"Hg–Pt": 3.9}, "lowest_mixture_of_other_formulas": [{"formula": "HgTeO4", "space_group": "P2_1/c", "share_of_atoms": 0.667, "formation_energy_eV_per_atom": -0.825, "structure_is_by_analogy": true}, {"formula": "PtO2", "space_group": "Pnnm", "share_of_atoms": 0.333, "formation_energy_eV_per_atom": -0.625, "structure_is_from": "the Materials Project"}], "energy_above_that_mixture_meV_per_atom": -30}, "structure": {"cell": {"a": 5.233, "c": 9.877}, "sites": [["Hg", "2b", 0, 0, 0], ["Pt", "2c", "1/3", "2/3", 0.25], ["Te", "2d", "2/3", "1/3", 0.25], ["O", "12i", 0.0082, 0.3701, 0.6417]], "relaxed_in": "r²SCAN", "before_relaxation": {"source": "a calculated one from the Alexandria database", "space_group": "P-31c", "cell": {"a": 5.304, "c": 10.069}, "sites": [["Hg", "2b", 0, 0, 0], ["Pt", "2c", "1/3", "2/3", 0.25], ["Te", "2d", "2/3", "1/3", 0.25], ["O", "12i", 0.0068, 0.3711, 0.6416]]}}, "notes_on_the_results": {"notes": ["Through its 6 O, Hg shares corners with 6 Pt and 6 Te. Through its 6 O, Pt shares edges with 3 Te, and corners with 6 Hg. Through its 6 O, Te shares edges with 3 Pt, and corners with 6 Hg.", "The formation energy is relative to solid Hg, fcc Pt, trigonal Te and O₂ molecules.", "The relaxed crystal is itself among the listed phases, one from Alexandria.", "No moments survive from a start with parallel spins.", "The band gap is indirect, from a point near k = (0.24, 0.24, 0.46) to Γ. The least direct gap lies at Γ. Here k is in the reciprocal axes of the conventional cell."]}, "run_times": {"relaxation_and_ground_state": ["The learned potential PET-MAD, first guess at the structure, which DFT may not use (18 atoms): 11 s on 4 vCPUs (AMD EPYC).", "r²SCAN single point, 3 runs (18 atoms): from 10 s (32 k-points) to 28 s (48 k-points, spin-polarised) on 4 vCPUs (Intel Xeon), summing to 63 s.", "r²SCAN relaxation (18 atoms, 48 k-points, 6 steps): 14 s on 4 vCPUs (Intel Xeon).", "r²SCAN single point with band energies (18 atoms, 48 k-points, bands at 52 k-points): 10 s on 16 vCPUs (Intel Xeon).", "r²SCAN single point with band energies (18 atoms, 48 k-points, bands at 15 k-points): 14 s on 4 vCPUs (Intel Xeon).", "r²SCAN+SOC single point with band energies (18 atoms, 32 k-points, bands at 10 k-points): 16 s on 16 vCPUs (Intel Xeon).", "Together these used 14 vCPU-minutes."]}}